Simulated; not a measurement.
{"formula": "YZn9In2", "space_group": "R-3m", "property": "electric field gradients and quadrupole couplings", "method": {"name": "r²SCAN", "program": "dft", "known_error": "In our tests on 74 crystals, 83 quadrupole couplings of various elements lay typically 10% from the measured ones, and within 25% four times in five, though small ones can be far off."}, "notes": ["The gradients are for atoms at rest. Vzz is the tensor's principal value of largest size. A coupling is the size of eQVzz/h, for the isotope's tabulated quadrupole moment Q (Stone, IAEA, INDC(NDS)-0833, 2021). A site's number counts its element's sites in the structure's order.", "Spin–orbit coupling is left out, which can move the gradients at and beside In. In our tests it moved some heavy elements' by next to nothing, and Bi's in Bi₂Se₃ by over half."], "caution": "Some of these results are doubtful; see the notes after them.", "values": {"sites": {"Y": {"Vzz_1e21_V_per_m2": 2.51, "asymmetry": 0.0}, "Zn1": {"Vzz_1e21_V_per_m2": -5.67, "asymmetry": 0.0, "isotope": "67Zn", "quadrupole_coupling_size_MHz": 16.7, "highest_NQR_line_MHz": 5.02}, "Zn2": {"Vzz_1e21_V_per_m2": -2.57, "asymmetry": 0.0, "isotope": "67Zn", "quadrupole_coupling_size_MHz": 7.58, "highest_NQR_line_MHz": 2.27}, "Zn3": {"Vzz_1e21_V_per_m2": -2.13, "asymmetry": 0.18, "isotope": "67Zn", "quadrupole_coupling_size_MHz": 6.27, "highest_NQR_line_MHz": 1.87}, "In": {"Vzz_1e21_V_per_m2": -5.39, "asymmetry": 0.0, "Vzz_axis": "along c", "isotope": "115In", "quadrupole_coupling_size_MHz": 101, "highest_NQR_line_MHz": 16.8}}}, "structure": {"cell": {"a": 5.355, "c": 24.735}, "sites": [["Y", "3a", 0, 0, 0], ["Zn", "3b", 0, 0, 0.5], ["Zn", "6c", 0, 0, 0.3319], ["Zn", "18h", 0.1658, 0.8342, 0.25], ["In", "6c", 0, 0, 0.1384]], "relaxed_in": "r²SCAN", "starting_structure": "a calculated one from the Alexandria database"}, "ground_state": {"method": "r²SCAN", "program": "dft", "energy_above_hull_meV_per_atom": 101, "magnetic_order": "none"}, "notes_on_the_results": {"notes": ["By Löwdin's projections, In's p orbital along the axis of Vzz holds 1.04 electrons, and the two across it 0.93 each on average. These counts move charge from anions to cations, so they compare only between sites with like neighbours, and to about 0.03 electron. In our tests an imbalance of under 0.2 electron followed the gradient poorly.", "At Y, Zn1, Zn2 and Zn3, a coarser mesh of k-points may change the gradient by up to a quarter, or by 0.04 × 10²¹ V/m² where it is small."]}, "run_times": {"this_property": ["r²SCAN single point with electric field gradients (12 atoms, 1,323 k-points): 14 s on 16 vCPUs (AMD EPYC).", "r²SCAN single point with electric field gradients (12 atoms, 500 k-points): 18 s on 4 vCPUs (Intel Xeon).", "r²SCAN single point (12 atoms, 500 k-points): 26 s on 4 vCPUs (Intel Xeon).", "Together these used 6.7 vCPU-minutes."]}}